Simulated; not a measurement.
{"material": "amorphous Zr₆₁Al₃₉ oxide", "nominal_atomic_percent": {"Al": 13.9, "O": 64.35, "Zr": 21.75}, "how_its_cells_were_made": "The learned potential PET-MAD-S 1.6 cooled 6 melts of about 101 atoms (starting temperature 3600 to 4100 K) at 78 to 91 K/ps, with its pressure corrected to DFT's, to 45% of their starting temperature, and then to 300 K in a few ps. VASP, in r²SCAN+rVV10 without spin, then relaxed each glass's atoms and volume at 0 K. Springs kept the hot anions from pairing. So fast a quench leaves more disorder than a real glass has, and the composition may really crystallise or unmix.", "cell": "Number 6 of 6. One cell's values scatter about the glass's.", "atoms_in_the_cell": {"Al": 14, "O": 65, "Zr": 22}, "structure": {"method": "A learned potential's quench, last relaxed in r²SCAN+rVV10 by our DFT code.", "cubic_cell_side_angstrom": 10.555, "positions_angstrom": {"Al": [[8.05, 4.26, 7.17], [6.14, 8.68, 2.32], [7.1, 10.4, 8.0], [6.16, 5.24, 9.15], [9.94, 2.84, 5.68], [5.18, 8.61, 4.83], [5.82, 0.67, 5.86], [6.98, 7.4, 7.32], [2.99, 0.43, 4.78], [5.23, 2.61, 8.04], [3.18, 3.72, 9.89], [6.76, 8.26, 10.14], [9.07, 8.73, 1.18], [0.46, 5.18, 4.77]], "O": [[4.48, 3.31, 6.61], [9.58, 10.21, 0.3], [1.0, 3.35, 4.82], [7.6, 1.38, 2.42], [9.91, 9.66, 5.2], [0.5, 2.31, 7.06], [2.44, 3.71, 0.92], [10.24, 6.91, 8.33], [9.98, 4.9, 0.69], [0.6, 2.35, 2.31], [7.37, 4.25, 3.04], [6.0, 1.84, 4.58], [1.44, 8.85, 7.02], [3.23, 7.03, 8.32], [8.42, 7.63, 10.42], [5.83, 1.6, 0.44], [9.81, 4.87, 3.32], [8.17, 7.36, 5.93], [7.12, 5.16, 0.13], [9.17, 9.53, 2.86], [4.04, 5.92, 1.73], [3.41, 4.19, 4.6], [5.8, 7.11, 9.03], [10.45, 6.94, 4.64], [10.02, 10.42, 7.76], [3.42, 1.39, 3.39], [8.56, 2.53, 6.82], [4.57, 8.21, 3.19], [6.54, 3.7, 8.31], [7.89, 8.76, 8.07], [0.9, 1.38, 9.4], [6.54, 9.53, 3.92], [3.5, 7.6, 5.33], [1.01, 9.86, 1.89], [9.36, 4.15, 8.61], [5.38, 5.78, 3.99], [7.34, 9.37, 1.16], [7.59, 5.87, 8.06], [7.02, 4.75, 5.73], [10.21, 7.52, 1.8], [1.87, 6.27, 10.34], [1.71, 5.2, 3.25], [5.6, 8.17, 6.52], [2.09, 7.59, 2.58], [4.5, 4.92, 9.75], [3.96, 2.26, 9.24], [1.59, 5.43, 6.26], [7.31, 7.02, 2.87], [9.24, 2.02, 4.24], [4.85, 3.44, 2.59], [9.26, 2.21, 0.46], [4.94, 10.22, 1.78], [4.44, 10.17, 5.45], [5.75, 7.51, 0.91], [2.08, 9.7, 4.14], [7.94, 1.06, 8.97], [7.4, 10.52, 6.16], [3.45, 8.82, 0.17], [5.66, 0.98, 7.57], [3.26, 10.2, 8.38], [2.16, 4.13, 8.45], [9.53, 4.65, 5.82], [2.53, 1.31, 6.17], [6.1, 9.83, 9.51], [2.76, 0.75, 0.79]], "Zr": [[2.47, 3.22, 2.84], [8.33, 0.11, 4.28], [7.74, 0.73, 0.4], [1.4, 0.38, 7.67], [4.3, 0.3, 10.11], [3.5, 8.54, 7.12], [0.61, 0.93, 0.81], [9.59, 2.16, 8.61], [3.43, 6.38, 3.72], [8.28, 5.92, 4.43], [6.13, 5.58, 1.96], [5.46, 3.88, 4.76], [1.48, 6.04, 8.21], [0.35, 8.66, 3.6], [2.38, 3.45, 6.4], [9.13, 3.14, 2.44], [3.94, 6.91, 10.41], [2.98, 9.49, 2.1], [9.74, 8.58, 6.96], [0.88, 5.99, 1.55], [8.96, 5.78, 9.81], [5.49, 1.55, 2.48]]}}, "density": {"method": "The volume that VASP's r²SCAN+rVV10 gave after the learned potential's quench.", "known_error": "It was 4% from the measured density (root mean square) in 45 oxide glasses and dense films.", "g_per_cm3": 4.84}, "thermal_conductivity": {"method": "Calculated by the harmonic theory of Allen and Feldman, in r²SCAN+rVV10 without spin, by our plane-wave PAW DFT code. That relaxed the cell's atoms again at its volume, to 0.003 eV/Å, and found its force constants by perturbation theory, at 500 eV and Γ. They were interpolated to 4×4×4 wavevectors, with the long-ranged forces of the Born charges. A mode's diffusivity sums its couplings to the others by the heat flux, and we gave that sum's delta function a Gaussian's standard deviation of 1.3 meV, which is four spacings of the lower half of the modes. The modes have Bose–Einstein statistics, and the structure is frozen at every temperature. Anharmonicity, the long free paths of sound waves, any electrons' heat and a film's interfaces are left out.", "known_error": "It usually reads low, and it failed its check on films. For about 55 bulk oxide glasses at room temperature, it gave a median 0.8 of the measured value, and 0.65 to 1.1 for eight in ten. About a quarter of those were measured as diffusivities, which we multiplied by our own heat capacities. For 19 oxide and nitride films the median was 0.8 too, but that range was 0.5 to 1.6, and it predicted the changes between one laboratory's films no better than assuming none. In–Zn and In–Ga–Zn oxides read 0.45 to 0.75, and no oxide of Hf or Zr could be checked. Other temperatures are nearly unchecked, and the cold values can be much lower still, as Si₃N₄'s was at 100 K.", "at_300_k_w_per_m_k": 1.12, "along_x_y_and_z_at_300_k_w_per_m_k": [1.15, 1.05, 1.17], "by_temperature_w_per_m_k": {"100 K": 0.483, "150 K": 0.721, "200 K": 0.9, "250 K": 1.03, "300 K": 1.12, "400 K": 1.24, "500 K": 1.3, "600 K": 1.34}}, "dielectric_response": {"method": "Perturbation theory in r²SCAN+rVV10 by our DFT code, on a shifted 2×2×2 mesh, with the ions' part from the harmonic modes at Γ. One soft mode can dominate that part in a cell.", "known_error": "These weren't themselves checked against measurements. In 356 oxide cells both constants were a median 2% above those of a method in VASP, whose static constant erred by about 25% against measured oxides. That one was 1.6 to 1.8 times too high for five of nine films with much La or Zr, and only 0.4 to 0.6 of the four highest measured constants, those of Nb₂O₅, SrTa₂O₆, LaLuO₃ and a bismuth borate.", "electronic_dielectric_constant": 4.12, "static_dielectric_constant": 18.9, "mean_born_charges_e": {"Al": 3.04, "O": -2.35, "Zr": 5.0}}, "run_times": ["r²SCAN+rVV10 relaxation, perturbation theory with a field and Allen–Feldman sums in our DFT code (101 atoms): 459 s on 16 vCPUs (AMD EPYC)."]}